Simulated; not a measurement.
{"formula": "Cu2OF2", "space_group": "Ibam", "property": "electric field gradients and quadrupole couplings", "method": {"name": "r²SCAN+U (U = 3 eV on Cu)", "program": "dft", "known_error": "In our tests on 74 crystals, none a known magnet or with a U, 83 quadrupole couplings lay typically 10% from the measured ones, but small ones can be far off, and in four salts with nearly degenerate d orbitals Fe's Mössbauer splittings were mostly 1.6 to 3 times too large."}, "notes": ["The gradients are for atoms at rest. Vzz is the tensor's principal value of largest size. A coupling is the size of eQVzz/h, for the isotope's tabulated quadrupole moment Q (Stone, IAEA, INDC(NDS)-0833, 2021).", "The gradients are those of the magnetic state, whose order, uneven filling of the orbitals or slight distortion can give a site a gradient or an asymmetry that the structure's symmetry forbids. Where it makes a site's atoms differ, the largest is given. An NQR line leaves out the hyperfine field of that order, which would split it.", "The remaining notes are on the crystal's structure and ground state.", "In our tests on five chlorides and bromides, the gap in r²SCAN with a U was up to 1.5 eV too narrow. We have tested no fluoride, whose gap may be several eV too narrow.", "r²SCAN+U can choose the wrong magnetic order, or give one to a crystal that really has none."], "caution": "The crystal's structure or ground state is in some doubt; see the notes after the results.", "values": {"sites": {"Cu": {"Vzz_1e21_V_per_m2": -23.1, "asymmetry": 0.42, "Vzz_axis": "at 90° to its shortest bond (to O)", "isotope": "63Cu", "quadrupole_coupling_size_MHz": 123, "highest_NQR_line_MHz": 63.1}, "O": {"Vzz_1e21_V_per_m2": 3.78, "asymmetry": 0.52, "isotope": "17O", "quadrupole_coupling_size_MHz": 2.34, "highest_NQR_line_MHz": 0.67}, "F": {"Vzz_1e21_V_per_m2": 5.96, "asymmetry": 0.23}}}, "structure": {"cell": {"a": 4.991, "b": 8.763, "c": 5.116}, "sites": [["Cu", "8j", 0.215, 0.1051, 0], ["O", "4a", 0, 0, 0.25], ["F", "8j", 0.0907, 0.3356, 0]], "relaxed_in": "r²SCAN+U (U = 3 eV on Cu)", "starting_structure": "a calculated one from the Open Quantum Materials Database"}, "ground_state": {"method": "r²SCAN+U", "program": "dft", "energy_above_hull_meV_per_atom": 212, "magnetic_order": "antiferromagnetic"}, "notes_on_the_results": {"notes": ["By Löwdin's projections, Cu's d orbitals hold 9.23 electrons, and dxy + dx²−y² − (dxz + dyz)/2 − dz² is −0.71, with z along the axis of Vzz. These counts move charge from anions to cations, so they compare only between sites with like neighbours, and to about 0.03 electron. A positive imbalance makes Vzz more positive, but uneven p orbitals, which aren't counted, often outweigh it.", "The remaining notes are on the crystal's structure and ground state.", "Started from a learned potential's guess instead, DFT relaxes the crystal into another form, with space group Ibam and 11.01 Å³ per atom, which is 195 meV per atom lower.", "The crystal lies 212 meV per atom above another structure of this formula, one from our own calculations in space group C2/c.", "The electrons with a U may settle in several states, and this is the lowest that a search found in this cell."]}, "run_times": {"this_property": ["r²SCAN+U single point with electric field gradients (10 atoms, 360 k-points, spin-polarised): 18 s on 16 vCPUs (AMD EPYC).", "r²SCAN+U single point (10 atoms, 360 k-points, spin-polarised): 25 s on 16 vCPUs (AMD EPYC).", "Together these used 11 vCPU-minutes."]}}